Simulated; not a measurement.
{"formula": "Ag2MnCr2S6", "space_group": "C2/m", "property": "altermagnetism and spin splitting", "method": {"name": "r²SCAN", "program": "dft", "known_error": "Its classing of a given order agreed with a second analysis for all 137 antiferromagnets in our tests, so it is as sure as the calculated order and structure."}, "notes": ["These values belong to the calculated collinear order, which may well not be the real one, and another order would have others.", "The remaining notes are on the crystal's structure and ground state.", "A non-collinear magnetic order, of which none was calculated, may be lower.", "r²SCAN can choose the wrong magnetic order, or give one to a crystal that really has none."], "caution": "The crystal's structure or ground state is in some doubt; see the notes after the results.", "structure": {"cell": {"a": 6.039, "b": 10.418, "c": 7.238, "beta": 98.15}, "sites": [["Ag", "4g", 0, 0.1524, 0], ["Mn", "2c", 0, 0, 0.5], ["Cr", "4h", 0, 0.3385, 0.5], ["S", "4i", 0.356, 0, 0.6825], ["S", "8j", 0.1337, 0.165, 0.3228]], "relaxed_in": "r²SCAN", "starting_structure": "a calculated one from the Alexandria database"}, "values": {"is_altermagnet": false, "largest_spin_moment_within_a_sphere_μB": 3.11}, "ground_state": {"method": "r²SCAN", "program": "dft", "energy_above_hull_meV_per_atom": 35, "magnetic_order": "antiferromagnetic"}, "notes_on_the_results": {"notes": ["In the calculated order, spins are parallel out to 7.05 Å, and opposed in all of the Cr–Cr pairs at 7.24 Å and in all of the Mn–Mn pairs at 7.24 Å. The real crystal's pattern can be another.", "It isn't an altermagnet, since a translation takes one spin's atoms to the other's, which makes the two spins' bands the same at every k-point. None of the orders that were searched is one.", "The remaining notes are on the crystal's structure and ground state.", "Without a U, the gap in r²SCAN of a compound with moments on an open d shell can be several times too narrow."]}}